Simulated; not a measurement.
{"film": "amorphous Ga–Zn oxide (Ga:Zn = 5:1)", "defect": "one added H", "method": "Plane-wave PAW DFT in VASP 6.6.1, with the potentials In_d, Ga_d_GW, Zn, O and H, at 450 eV, in a periodic amorphous cell of about 72 metal atoms, made self-consistent at the one k-point (¼, ¼, ¼). Each run begins with a rough one in PBEsol, which in a charged cell gives a BRMIX warning, as it starts from neutral atoms. Every run is a single point at a structure that r²SCAN relaxed in our DFT code, in a cell that a learned potential had quenched. A defect's structure is a minimum from a search about one site. It needn't be the lowest there, nor its charge the stable one. The cell has one defect for about 100 O, and a uniform background cancels any charge. Its O are matched to the perfect film's by the least movement, which also names any vacant site, and a distance from the defect is from the nearest of that site and its H. r²SCAN and LAK are meta-GGAs, and HSE06 is a screened hybrid. A quadrupole coupling, as NMR sees it, is C_Q = eQV_zz/h, where V_zz is the largest principal value in size of the electric field gradient at the nucleus, with the atoms at rest and no spin. η is that tensor's asymmetry, from 0 to 1, and near 1 the sign of C_Q means little. Q is 2.85783 for ²H, −25.58 for ¹⁷O, 772 for ¹¹⁵In, 107 for ⁷¹Ga and 122 for ⁶⁷Zn, in mb (Pyykkö, Mol. Phys. 116, 1328, 2018), the last good to 8%. The cores are frozen, so their polarisation is left out. The atoms described are any H, any hydroxyl's O, the nearest metal to any H on metal and, where electrons are trapped, the nearby metal or pair of metals whose spheres gain most s electrons in r²SCAN. Beside an H, those must also match the metals that hold the electrons in our DFT code. If that leaves no O or no metal, the most changed one is added, which is that within 4 Å whose 1s level the defect moves most, up or down. In, Ga and Zn count as bonded to O within 2.65, 2.35 and 2.5 Å, and to H within 2.45, 2.2 and 2.25, and H to O within 1.3.", "film's_making": "The film is modelled by 8 cubic, periodic and stoichiometric cells of 174 atoms, with no surface and no hydrogen of their own. A learned potential cooled each from a melt, at 10 K/ps from 1,900 to 700 K, at no pressure. r²SCAN relaxed the cells to zero pressure, though a cube keeps a shear stress of about 1 GPa, and aged them: it put a vacancy (neutral, and +2) or a proton at each O, or a hydride beside each metal atom, relaxed, undid that and relaxed again, and kept any form that was over 0.04 eV lower with no O–O or metal–metal bond. A wider search can still find lower ones. A sputtered or ALD film isn't made so, and its structure may differ.", "known_errors": "Against PySCF's r²SCAN with all electrons in 11 small molecules, the gradients at In, Ga and Zn were on average 10 to 12% too small with the usual potentials, and 2 to 4% with semicore ones, which free the next s and p shells. With either they were about 4% too small at O, and 3% too large at H. In four cells of amorphous InGaZnO₄, semicore potentials raised In's by 10%, Ga's by 9% and Zn's by 4%. No value here is corrected for that. In five defects' cells with the usual potentials, a cutoff of 600 eV or four k-points moved an element's in r²SCAN by under 1% on average. No larger cell was tried, and no second code has repeated a film.", "lab_check": "Against seven measured couplings of Zn, Ga and O in crystalline oxides and hydroxides, r²SCAN's median miss was 20%, which misses our bar of 15%, LAK's 20% and HSE06's 18%. r²SCAN's were 20 to 26% too small at three Ga, 43% at the one Zn, and up to 17% too large at three O. With semicore potentials, which we tried afterwards, its median miss was 18%. We found none at In or H, or in a film.", "series": "Quadrupole couplings: added H atoms in amorphous Ga–Zn oxide (Ga:Zn = 5:1)", "cell": {"name": "cell 1, site 154", "atoms_with_no_defect": "Ga60 Zn12 O102", "side_Å": 12.77, "film's_density_g/cm³": 5.2}, "charge": "+1", "hydrogen_is": "a hydroxyl", "atoms_within_4_Å_of_the_defect_or_described_below,_by_their_numbers_in_this_cell,_xyz_in_Å": "H 174: 0.00 0.00 0.00; O 117: -0.47 0.55 -0.64; O 74: 0.91 -1.35 1.67; Ga 19: -1.46 -0.24 -1.99; Zn 63: -0.78 2.46 -0.11; Ga 50: 0.54 -2.68 0.36; O 154: 1.13 -2.17 -1.34; O 137: -1.88 -1.84 -1.23; O 72: -1.18 -2.57 1.33; O 167: -1.83 2.13 1.63; O 119: 1.03 3.17 -0.11; Ga 15: -0.60 -1.65 2.95; Zn 70: 2.33 -1.01 -2.41; O 138: 3.09 1.19 1.14; Ga 42: -2.98 -1.98 0.33; Ga 55: -2.75 0.60 2.29; O 141: -0.84 2.71 -2.31; O 96: -0.62 0.04 -3.69; O 132: -3.53 -0.51 1.14; O 94: -1.50 -0.07 3.44; O 129: -2.82 0.86 -2.55; Ga 5: 2.44 -1.65 2.65; O 166: 0.99 1.72 3.46; O 152: 3.70 0.22 -1.51", "about_this_form": ["The film doesn't go back once this defect is undone, so its changes include a lasting rearrangement."], "nuclei": [{"nucleus": "²H of atom 174", "is": "a hydroxyl's H", "neighbours_(and_how_many_O_each_metal_has)": "nearest O at 0.966 and 2.33 Å; its O has Ga at 1.85 Å (4 O), Zn at 2.01 Å (5 O)", "C_Q_MHz": {"r²SCAN": 0.294, "LAK": 0.295, "HSE06": 0.295}, "η": {"r²SCAN": 0.07, "LAK": 0.07, "HSE06": 0.07}}, {"nucleus": "¹⁷O of atom 117", "is": "a hydroxyl's O", "neighbours_(and_how_many_O_each_metal_has)": "Ga at 1.85 Å (4 O), Zn at 2.01 Å (5 O); H at 0.966 Å", "from_the_defect_Å": 0.97, "in_the_perfect_film": "Ga at 1.82 Å (4 O), Zn at 1.95 Å (4 O), Zn at 2.01 Å (4 O)", "moved_from_there_Å": 0.71, "in_the_perfect_film_in_r²SCAN": {"C_Q_MHz": 6.26, "η": 0.24}, "C_Q_MHz": {"r²SCAN": -7.27, "LAK": -7.33, "HSE06": 7.4}, "η": {"r²SCAN": 0.99, "LAK": 0.89, "HSE06": 0.99}}, {"nucleus": "⁶⁷Zn of atom 63", "is": "the most changed metal within 4 Å", "neighbours": "O at 1.94, 2.01, 2.06, 2.10 and 2.22 Å; nearest metal Zn at 2.79 Å", "from_the_defect_Å": 2.58, "in_the_perfect_film": "O at 1.93, 1.95, 2.04 and 2.32 Å; nearest metal Zn at 2.81 Å", "moved_from_there_Å": 0.58, "in_the_perfect_film_in_r²SCAN": {"C_Q_MHz": 28.8, "η": 0.27}, "C_Q_MHz": {"r²SCAN": 13.7, "LAK": 13.8, "HSE06": 13.8}, "η": {"r²SCAN": 0.6, "LAK": 0.62, "HSE06": 0.66}}], "other_atoms_within_4_Å": {"columns": "the atom (and its neighbours), its distance from the defect in Å, C_Q in MHz in the perfect film in r²SCAN, the same here in r²SCAN, LAK and HSE06, and η here in r²SCAN", "rows": ["O 74 (Ga3) 2.33 3.40 2.85 2.61 2.98 0.71", "Ga 19 (4 O) 2.48 26.4 -16.6 -16.5 -17.2 0.82", "Ga 50 (5 O, was 4 O) 2.76 -16.5 15.1 15.3 15.8 0.27", "O 154 (Ga2Zn) 2.79 5.97 5.98 5.68 6.14 0.71", "O 137 (Ga3) 2.90 6.66 6.39 6.05 6.55 0.47", "O 72 (Ga4) 3.13 -1.03 -1.28 -1.22 -1.32 0.21", "O 167 (Ga2Zn2) 3.25 -1.69 2.30 2.13 2.41 0.62", "O 119 (GaZn2) 3.33 4.56 4.74 4.48 4.83 0.71", "Ga 15 (5 O) 3.43 11.3 -10.6 -10.7 -10.9 0.97", "Zn 70 (4 O) 3.50 15.5 22.5 22.9 22.8 0.88", "O 138 (Ga2Zn) 3.50 -4.79 -4.89 -4.63 -5.07 0.79", "Ga 42 (5 O) 3.59 20.3 19.3 19.5 20.0 0.95", "Ga 55 (4 O) 3.63 25.9 28.4 28.4 29.6 0.57", "O 141 (GaZn3) 3.66 3.68 3.84 3.67 3.91 0.81", "O 96 (Ga3) 3.74 5.52 5.60 5.26 5.78 0.62", "O 132 (Ga2) 3.75 -4.88 -5.12 -4.69 -5.41 0.79", "O 94 (Ga3) 3.75 5.28 5.28 5.01 5.45 0.43", "O 129 (Ga3) 3.90 5.89 5.85 5.43 6.05 0.68", "Ga 5 (4 O) 3.96 19.1 20.5 20.8 21.1 0.35", "O 166 (Ga2Zn) 3.99 5.61 5.45 5.07 5.68 0.59", "O 152 (Ga3Zn) 4.00 2.40 -1.78 -1.70 -1.85 0.54"]}, "run_times": ["r²SCAN ground state, with core levels and field gradients, in VASP, 2 runs (174 to 175 atoms): 551 to 560 s each on 16 vCPUs (Intel Xeon).", "LAK ground state, with core levels and field gradients, in VASP (175 atoms): 485 s on 16 vCPUs (AMD EPYC).", "HSE06 ground state, with core levels and field gradients, in VASP (175 atoms): 3,438 s on 16 vCPUs (AMD EPYC)."]}